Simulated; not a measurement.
{"formula": "HfTaCo2", "space_group": "Cmcm", "property": "orbital make-up of the electronic states", "method": {"name": "r²SCAN, with Löwdin's projections of the states", "program": "our DFT code", "known_error": "In our tests on 61 crystals, our DFT code and VASP agreed within 0.05 eV on a centre and 1 point on a share nine times in ten, but another choice of orbitals often changes a share by 10 to 60% of itself, and typically moves a centre by 0.1 eV, or by 0.3 for an early metal's d and 0.7 for a metal's p."}, "notes": ["Our DFT code projects the states on free atoms' orbitals, made orthogonal by Löwdin's method, and our own script averages over energy, so counts and shares are approximate.", "A shell's centre is the mean energy of the middle 80% of its filled states, over all its element's atoms, and its marks are the means around their 10% and 90% points. Its count includes its share of the bonds, so a formally empty shell has one too.", "Energies are from the Fermi level, and states are counted down to −12 eV, or −17 for Hf 5d and Ta 5d. A shell may have gaps between its marks, so its centre is a mean and needn't be a level. Weight in a distant band can pull a mark far out, and the centre too.", "Densities of states are of both spins, and are converged to about 5%, except beside narrow peaks and in dips. Those at the Fermi level are averaged over about 0.1 eV, so beside a steep edge they take in its tail.", "The rest of the states lies in shells that aren't named, such as most elements' outer s, or in no orbital, as between the atoms. Most metals' empty p shells aren't projected on, so their neighbours' counts and shares take in part of that weight.", "These states are calculated without spin–orbit coupling, which would split Hf 5d and Ta 5d.", "The remaining notes are on the crystal's structure and ground state.", "r²SCAN puts the magnetic metals Cr, Fe and Co too low in energy beside many of their compounds, so one that has been made can seem unstable, most of all where that element is among its competing phases.", "r²SCAN can give a metal moments that are too large, or that the real one lacks, and can choose the wrong order."], "caution": "The crystal's structure or ground state is in some doubt; see the notes after the results.", "structure": {"cell": {"a": 6.244, "b": 8.828, "c": 4.394}, "sites": [["Hf", "4c", 0, 0.1281, 0.25], ["Ta", "4c", 0, 0.6193, 0.25], ["Co", "8g", 0.2473, 0.374, 0.25]], "relaxed_in": "r²SCAN", "starting_structure": "a calculated one from the Alexandria database"}, "values": {"filled_shells": {"Hf 5d": {"electrons_per_atom": 3.2, "centre_eV": -2.69, "lower_mark_eV": -4.8, "upper_mark_eV": -0.7}, "Ta 5d": {"electrons_per_atom": 4.1, "centre_eV": -2.52, "lower_mark_eV": -4.7, "upper_mark_eV": -0.4}, "Co 3d": {"electrons_per_atom": 7.7, "centre_eV": -2.64, "lower_mark_eV": -4.2, "upper_mark_eV": -1.4}}, "states_at_the_fermi_level_per_eV_per_atom": 0.56, "mean_states_per_eV_per_atom_in_ranges_from_the_fermi_level": {"−1.5 to 0 eV": 0.75, "−0.3 to 0 eV": 0.6, "0 to 0.3 eV": 0.52, "0 to 1.5 eV": 0.82}, "shares_at_the_fermi_level_percent": {"Ta 5d": 41, "Hf 5d": 25, "Co 3d": 21, "the rest": 13}, "states_at_the_fermi_level_per_eV_per_atom_of_its_element": {"Hf 5d": 0.56, "Ta 5d": 0.92, "Co 3d": 0.24}}, "ground_state": {"method": "r²SCAN", "program": "our DFT code", "energy_above_hull_meV_per_atom": 30, "magnetic_order": "ferromagnetic"}, "notes_on_the_results": {"notes": ["Within 1.5 eV of the Fermi level the density of states, per eV and atom and averaged over about 0.1 eV, is highest (2.15) at +1.30 eV. Within 1.5 eV of the Fermi level it is lowest (0.35) at +0.70 eV.", "The remaining notes are on the crystal's structure and ground state.", "The crystal's relaxation moved far from the starting structure.", "The crystal's relaxation began in space group P2_1/m with 8 atoms in the primitive cell, and ended within 0.03 Å of the higher symmetry of space group Cmcm."]}, "run_times": {"this_property": ["Our DFT code, r²SCAN single point with density of states (8 atoms, 392 k-points, 2,535-point k-mesh for the density of states, spin-polarised): 63 s on 16 vCPUs (AMD EPYC)."]}}